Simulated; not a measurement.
{"formula": "Y11Zn4Al9", "space_group": "Cmmm", "property": "plasma frequency and Fermi velocity", "method": {"name": "r²SCAN", "program": "The DFT code and BoltzTraP2 26.3.1", "known_error": "In our tests on 28 metals, its plasma frequencies missed the measured ones by 13% in the median and were mostly too high, most of all in the magnets Fe and FeSn, at 1.7 and 2.6 times the measured."}, "notes": ["BoltzTraP2 interpolated the bands from 536 irreducible k-points. The sums over the Fermi surface are at 300 K, without spin–orbit coupling. The plasma frequency is Drude's, unscreened. All electrons are taken to have one mean free path λ, which isn't calculated. Correlations that make electrons heavier are left out."], "structure": {"cell": {"a": 14.083, "b": 21.197, "c": 3.628}, "sites": [["Y", "2a", 0, 0, 0], ["Y", "4g", 0.3031, 0, 0], ["Y", "4i", 0, 0.1629, 0], ["Y", "4i", 0, 0.3693, 0], ["Y", "8p", 0.2326, 0.176, 0], ["Zn", "8q", 0.1541, 0.3982, 0.5], ["Al", "2c", 0.5, 0, 0.5], ["Al", "8q", 0.1016, 0.2676, 0.5], ["Al", "8q", 0.1472, 0.0702, 0.5]], "relaxed_in": "r²SCAN", "starting_structure": "a calculated one from the Alexandria database"}, "values": {"plasma_frequency_eV": 2.44, "rms_fermi_velocity_1e5_m_per_s": 3.22, "resistivity_times_mean_free_path_1e-16_ohm_m2": 29.0, "lowest_plasma_frequency_eV": 1.65, "highest_plasma_frequency_eV": 3.51, "resistivity_times_mean_free_path_along_best_axis_1e-16_ohm_m2": 15.3, "resistivity_times_mean_free_path_along_worst_axis_1e-16_ohm_m2": 52.5}, "ground_state": {"method": "r²SCAN", "program": "dft", "energy_above_hull_meV_per_atom": 50, "magnetic_order": "none"}, "notes_on_the_results": {"notes": ["The plasma frequency is 3.51 eV along c, 1.68 along a and 1.65 along b, with a root mean square of 2.44. On their own k-mesh, these sums have 0.49 states per eV and atom at the Fermi level.", "The resistivity times λ is 15.3 × 10⁻¹⁶ Ω m² along c, 52.3 along a and 52.5 along b, with a harmonic mean of 29.0."]}, "run_times": {"this_property": ["r²SCAN single point with band energies, 7 runs (24 atoms, 99 k-points): from 16 s (bands at 36 k-points) to 61 s (bands at 536 k-points) on 16 vCPUs (AMD EPYC), summing to 4.7 min.", "BoltzTraP2, band interpolation and Boltzmann transport, 4 runs (24 atoms, 14 bands): from 2 s (36 irreducible k-points) to 5 s (536 irreducible k-points) on 4 vCPUs (AMD EPYC), summing to 14 s.", "Together these used 76 vCPU-minutes."]}}